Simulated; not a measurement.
{"formula": "Mn2SiO4", "space_group": "Pnma", "property": "relaxed structure and ground state", "method": {"name": "vdW-DF-cx", "program": "VASP 6.6.1", "in_general": "The crystal is relaxed with density functional theory in VASP, a plane-wave PAW code, using vdW-DF-cx, a nonlocal van der Waals functional, with spin. DFT starts from a learned potential's guess (PET-MAD or PET-OMat) where that lies near the starting structure, and from the starting structure too where the guess goes far. A few collinear magnetic orders are tried wherever a moment survives, and the relaxation keeps the starting symmetry unless such an order lowers it. All this is at 0 K, for perfectly ordered crystals, without zero-point energy, spin–orbit coupling or a Hubbard U. VASP gives the energies, forces and stresses, and our own optimiser moves the atoms and the cell, with the stress corrected for the finite cutoff.", "caveats": ["This functional's exchange is a GGA's, which makes a magnetic insulator's gap far too narrow, or closes it. In our test rev-vdW-DF2 gave NiCl₂ 1.0 eV, where HSE06 gave 4.2."]}, "notes": ["This functional's exchange is a GGA's, which makes a magnetic insulator's gap far too narrow, or closes it. In our test rev-vdW-DF2 gave NiCl₂ 1.0 eV, where HSE06 gave 4.2."], "values": {"volume_Å3_per_atom": 11.43, "density_g_per_cm3": 4.19, "formation_energy_eV_per_atom": -2.02, "band_gap_eV": 1.36, "least_direct_gap_eV": 1.43, "magnetic_order": "antiferromagnetic", "net_spin_moment_μB_per_formula_unit": 0.0, "largest_atomic_spin_moment_μB": 4.11}, "structure": {"cell": {"a": 10.473, "b": 6.24, "c": 4.897}, "sites": [["Mn", "4a", 0, 0, 0], ["Mn", "4c", 0.2172, 0.25, 0.4815], ["Si", "4c", 0.4027, 0.25, 0.9263], ["O", "4c", 0.0491, 0.25, 0.7124], ["O", "4c", 0.4059, 0.25, 0.2597], ["O", "8d", 0.1653, 0.5385, 0.2835]], "relaxed_in": "vdW-DF-cx", "starting_structure": "a measured one from the Crystallography Open Database", "before_relaxation": {"space_group": "Pnma", "cell": {"a": 10.6, "b": 6.258, "c": 4.903}, "sites": [["Mn", "4a", 0, 0, 0], ["Mn", "4c", 0.2197, 0.25, 0.488], ["Si", "4c", 0.4034, 0.25, 0.9275], ["O", "4c", 0.044, 0.25, 0.711], ["O", "4c", 0.4069, 0.25, 0.2577], ["O", "8d", 0.1636, 0.5417, 0.2874]]}}, "measured": ["Measured at an unlisted temperature: a = 10.600 Å, b = 6.258 Å and c = 4.903 Å (Yamazaki and Toraya, Journal of Applied Crystallography, 1999; COD 9015849). The relaxed volume is 1.6% smaller. In the measured cell, the relaxed fractional coordinates put every atom within 0.06 Å of its measured place."], "notes_on_the_results": {"notes": ["Relaxed Mn₂SiO₄: space group Pnma, 28 atoms in the primitive cell, 11.43 Å³ per atom, 4.19 g/cm³", "Neighbours: Mn1 has 6 O (2 at 2.16, 2 at 2.19 and 2 at 2.23 Å) [MnO₆ octahedron, angles 73 to 107°]. Mn2 has 6 O at 2.09 to 2.33 Å [MnO₆ octahedron, uneven bonds, angles 69 to 117°]. Si has 4 O (1 at 1.63, 2 at 1.65 and 1 at 1.68 Å) [SiO₄ tetrahedron, angles 103 to 116°]. O1 has 1 Si at 1.68 Å and 3 Mn (1 at 2.09 and 2 at 2.16 Å). O2 has 1 Si at 1.63 Å and 3 Mn (2 at 2.19 and 1 at 2.26 Å). O3 has 1 Si at 1.65 Å and 3 Mn (1 at 2.12, 1 at 2.23 and 1 at 2.33 Å). The shortest Mn–Si distance is 2.80 Å, Mn–Mn 3.12 Å and Si–Si 3.80 Å.", "Formation energy: −2.020 eV per atom, from antiferromagnetic fcc Mn (space group Fm-3m, not its usual form), Si (space group Fd-3m) and O₂ molecules.", "Magnetism: antiferromagnetic, with no net moment. Spins are parallel out to 3.35 Å, and opposed in all of the Mn1–Mn2 pairs at 3.63 Å and in all at 3.75 Å. The spins form alternating (001) layers, 2.4 Å apart. The moments within atomic spheres, whose radii are about 0.4 of each atom's shortest bond and so grow with it, are Mn1 ±4.11, Mn2 ±4.04, O1 ±0.04, O2 ±0.08 μB.", "This is the lowest state found from 34 collinear starts. On the structure relaxed from parallel spins, rougher runs with fewer k-points give the states these energies in meV per Mn, by the share of pairs that are opposed: this order (none of Mn1–Mn1 at 3.13 Å and all of Mn1–Mn2 at 3.67 Å), −65; all of Mn1–Mn1 at 3.13 Å, half of Mn1–Mn2 at 3.67 Å and all of Mn1–Mn1 at 5.82 Å, −63; half of Mn1–Mn1 at 3.13 Å and 3/4 of Mn1–Mn2 at 3.67 Å, −63; parallel, 0. With each relaxed and with the full k-points, this state lies 70 meV per Mn below parallel spins. The list leaves out further states, from −63 up.", "By our own fit to the orders' energies, the Mn1–Mn1 pairs at 3.13 Å favour opposed spins, yet this order has them parallel. So a non-collinear order, which this search leaves out, is likely to be lower.", "Band gap (vdW-DF-cx): 1.36 eV, indirect, from the zone-boundary point k = (0, 0, 0.5) to Γ. The least direct gap is 1.43 eV, at Γ. Here k is in the reciprocal axes of the conventional cell."]}, "run_times": {"this_calculation": ["The learned potential PET-OMat, first guess at the structure, which DFT may not use (28 atoms): 11 s on 4 vCPUs (Intel Xeon).", "VASP, vdW-DF-cx single point, 40 runs (spin-polarised): from 2.4 min (28 atoms, 36 k-points, light settings) to 9.9 min (56 atoms, 16 k-points, light settings) on 32 vCPUs, summing to 2.9 h.", "The learned potential PET-OMat, finite-difference Hessian to precondition DFT's relaxation, 4 runs (28 atoms): 9 to 12 s each on 4 vCPUs, summing to 41 s.", "VASP, vdW-DF-cx relaxation, 4 runs (28 atoms, spin-polarised): from 8.0 min to 20 min (both of those: 18 k-points, 4 steps) on 32 vCPUs (AMD EPYC), summing to 53 min.", "VASP, vdW-DF-cx single point with band energies (28 atoms, 72 k-points, bands at 109 k-points, spin-polarised): 23 min on 32 vCPUs (AMD EPYC).", "Together these used 132 vCPU-hours."]}}